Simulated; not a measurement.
{"formula": "Zr3MnRh2", "space_group": "Cmmm", "property": "Bader charges", "method": {"name": "r²SCAN, with Bader's analysis of the density", "program": "our DFT code", "known_error": "In our tests on over 100 crystals, our DFT code's and VASP's mean charges of an element differed by 0.01 e in the median, and by about 0.3 e at most, in perchlorates, where our DFT code's match a calculation with all the electrons."}, "notes": ["Sites are numbered by element in the order of the structure's list, and are given only where an element's atoms differ by 0.05 e or more.", "A Bader charge is not an oxidation state: in a salt it's usually smaller, and in an alloy it also counts how the atoms share the space.", "Our own script averages the atoms' charges, and gives any maximum of the density on a bond between two like atoms of a non-metal or metalloid to those atoms.", "Electrons between the atoms, as in an electride, count as an atom's unless the density has a maximum there.", "The remaining notes are on the crystal's structure and ground state.", "r²SCAN can give a metal moments that are too large, or that the real one lacks, and can choose the wrong order."], "structure": {"cell": {"a": 4.598, "b": 13.97, "c": 6.666}, "sites": [["Zr", "4k", 0, 0, 0.2496], ["Zr", "8n", 0, 0.3347, 0.2537], ["Mn", "4i", 0, 0.1792, 0], ["Rh", "2b", 0.5, 0, 0], ["Rh", "2c", 0.5, 0, 0.5], ["Rh", "4j", 0, 0.1644, 0.5]], "relaxed_in": "r²SCAN", "starting_structure": "a calculated one from the Alexandria database"}, "values": {"mean_charges_e": {"Zr": 1.38, "Mn": -0.74, "Rh": -1.71}, "charges_of_unlike_sites_e": {"Zr1": 1.44, "Zr2": 1.35, "Rh1": -1.97, "Rh2": -1.49, "Rh3": -1.68}, "mean_basin_volumes_Å3": {"Zr": 14.5, "Mn": 18.0, "Rh": 22.8}}, "ground_state": {"method": "r²SCAN", "program": "our DFT code", "energy_above_hull_meV_per_atom": 72, "magnetic_order": "ferromagnetic"}, "run_times": {"this_property": ["Our DFT code, r²SCAN single point with Bader charges (12 atoms, 432 k-points, spin-polarised): 61 s on 16 vCPUs (AMD EPYC)."]}}